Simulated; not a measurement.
{"formula": "Ba6InAl", "space_group": "I4/mmm", "property": "relaxed structure and formation energy", "method": {"name": "r²SCAN", "program": "dft", "known_error": "On alloys and other crystals with few anions or none in our tests, it missed measured formation enthalpies by 0.05 eV per atom and volumes by 1.5% on average. Its competing phases and elements may have used any of our builds. Put on one zero, their energies agreed within 0.13 meV per atom in nine of ten, but about one magnetic run in fifty ended in another state."}, "notes": ["A learned potential took the relaxation's first steps, and DFT finished it. No distortion of lower symmetry was looked for, except any that an order of spins or orbitals brings, so the crystal may be unstable against one.", "The hull is built from a list of measured and predicted phases of these elements, in the same method. Most of those were relaxed by a learned potential and then loosely by DFT, which in a few left the potential's cell as it was.", "The states at the Fermi level are averaged over about 0.1 eV.", "A label such as Ba1 counts that element's sites, in the structure's order.", "The formation energy is relative to bcc Ba, tetragonal In and fcc Al.", "Our list of phases has no other structure of this formula, so none was compared."], "caution": "Some of these results are doubtful; see the notes after them.", "structure": {"cell": {"a": 6.06, "c": 22.768}, "sites": [["Ba", "4e", 0, 0, 0.2488], ["Ba", "8g", 0, 0.5, 0.0858], ["In", "2a", 0, 0, 0], ["Al", "2b", 0, 0, 0.5]], "relaxed_in": "r²SCAN", "before_relaxation": {"source": "a calculated one from the Alexandria database", "space_group": "I4/mmm", "cell": {"a": 6.085, "c": 21.842}, "sites": [["Ba", "4e", 0, 0, 0.2504], ["Ba", "8g", 0, 0.5, 0.0894], ["In", "2a", 0, 0, 0], ["Al", "2b", 0, 0, 0.5]]}}, "values": {"formation_energy_eV_per_atom": -0.18, "energy_above_hull_meV_per_atom": 60, "cohesive_energy_eV_per_atom": 2.46, "band_gap_eV": 0.0, "states_at_fermi_level_per_eV_per_atom": 0.7, "unenhanced_sommerfeld_coefficient_mJ_per_K2_per_mol_of_atoms": 1.66, "density_g_per_cm3": 3.84, "volume_Å3_per_atom": 52.25, "magnetic_order": "antiferromagnetic", "kind_of_order_is_decided_in_this_method": true, "net_moment_μB_per_formula_unit": 0.0, "dimensions_of_bonding": 3, "is_polar": false, "nearest_neighbours_Å": {"Ba–Al": 3.61, "Ba–In": 3.61, "Ba–Ba": 3.91}, "neighbours": {"Ba1": "12 Ba (4 at 4.29, 4 at 4.79 and 4 at 4.83 Å) [distorted cuboctahedron]", "Ba2": "2 In at 3.61 Å, 2 Al at 3.61 Å and 9 Ba at 3.91 to 4.83 Å", "In": "8 Ba at 3.61 Å [cube]", "Al": "8 Ba at 3.61 Å [cube]"}, "lowest_mixture_of_other_formulas": [{"formula": "Ba28In11", "space_group": "Imm2", "share_of_atoms": 0.443, "formation_energy_eV_per_atom": -0.395, "structure_is_by_analogy": true}, {"formula": "Ba", "share_of_atoms": 0.332}, {"formula": "Ba4Al5", "space_group": "P6_3/mmc", "share_of_atoms": 0.225, "formation_energy_eV_per_atom": -0.292, "structure_is_from": "the Materials Project"}], "energy_above_that_mixture_meV_per_atom": 60}, "notes_on_the_results": {"notes": ["Only some starts reach its moments, and DFT often gives such a metal moments that the real one lacks, so this one's may not be real.", "In its magnetic order, a distortion shifts atoms by up to 0.02 Å, which is averaged out in the structure that is given."]}, "run_times": {"relaxation_and_ground_state": ["The learned potential PET-MAD, first guess at the structure, which DFT may not use (8 atoms): 13 s on 4 vCPUs (AMD EPYC).", "r²SCAN single point, 7 runs: from 11 s (8 atoms, 72 k-points, light settings) to 44 s (16 atoms, 36 k-points, spin-polarised, light settings) on 4 vCPUs (AMD EPYC), summing to 2.8 min.", "r²SCAN single point, 5 runs (16 atoms, 36 k-points, spin-polarised, light settings): 16 to 27 s each on 16 vCPUs (AMD EPYC), summing to 1.8 min.", "r²SCAN relaxation, 7 runs: from 10 s (8 atoms, 243 k-points, 3 steps) to 1.8 min (16 atoms, 144 k-points, spin-polarised, 5 steps) on 16 vCPUs (AMD EPYC), summing to 5.3 min.", "r²SCAN single point with band energies (16 atoms, 144 k-points, bands at 86 k-points, spin-polarised): 2.2 min on 16 vCPUs (AMD EPYC).", "Together these used 2.7 vCPU-hours."]}}